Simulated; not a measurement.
{"formula": "K2CeNb5O15", "space_group": "P4/mbm", "property": "Bader charges", "method": {"name": "r²SCAN+U (U = 1 eV on Ce), with Bader's analysis of the density", "program": "our DFT code", "known_error": "In our tests on over 100 crystals, our DFT code's and VASP's mean charges of an element differed by 0.01 e in the median, and by about 0.3 e at most, in perchlorates, where our DFT code's match a calculation with all the electrons."}, "notes": ["Sites are numbered by element in the order of the structure's list, and are given only where an element's atoms differ by 0.05 e or more.", "A Bader charge is not an oxidation state: in a salt it's usually smaller, and in an alloy it also counts how the atoms share the space.", "Our own script averages the atoms' charges, and gives any maximum of the density on a bond between two like atoms of a non-metal or metalloid to those atoms.", "The remaining notes are on the crystal's structure and ground state.", "In our tests on UO₂, CeO₂ and CeF₃, the gap in r²SCAN+U was about 1 to 3 eV too narrow (against the measured gaps in Chen and Kaltsoyannis, J. Phys. Chem. C 126, 11426, 2022; Lukens et al., Chemical Science, 2023; and Itoh et al., Journal of Luminescence, 2009).", "r²SCAN+U can choose the wrong magnetic order, or give one to a crystal that really has none."], "caution": "The crystal's structure or ground state is in some doubt; see the notes after the results.", "structure": {"cell": {"a": 12.607, "c": 3.916}, "sites": [["K", "4g", 0.1708, 0.6708, 0], ["Ce", "2a", 0, 0, 0], ["Nb", "2c", 0, 0.5, 0.5], ["Nb", "8j", 0.0763, 0.214, 0.5], ["O", "2d", 0, 0.5, 0], ["O", "4h", 0.2836, 0.7836, 0.5], ["O", "8i", 0.0791, 0.1925, 0], ["O", "8j", 0.0016, 0.6574, 0.5], ["O", "8j", 0.0602, 0.867, 0.5]], "relaxed_in": "r²SCAN+U (U = 1 eV on Ce)", "starting_structure": "a calculated one from the Materials Project"}, "values": {"mean_charges_e": {"K": 0.88, "Ce": 2.2, "Nb": 2.92, "O": -1.24}, "charges_of_unlike_sites_e": {"O1": -1.19, "O2": -1.23, "O3": -1.24, "O4": -1.2, "O5": -1.28}, "mean_basin_volumes_Å3": {"K": 18.8, "Ce": 16.4, "Nb": 8.9, "O": 14.2}}, "ground_state": {"method": "r²SCAN+U", "program": "our DFT code", "energy_above_hull_meV_per_atom": 0, "magnetic_order": "ferromagnetic", "kind_of_order_is_decided_in_this_method": false}, "notes_on_the_results": {"notes": ["The remaining notes are on the crystal's structure and ground state.", "The magnetic order is undecided, since the lowest states are too close to rank with confidence.", "The gap depends on the order: in r²SCAN+U and on the same k-points, another state, with opposed spins and no net moment, has a gap that is 0.05 eV wider."]}, "run_times": {"this_property": ["Our DFT code, r²SCAN+U single point with Bader charges (46 atoms, 96 k-points, spin-polarised): 3.4 min on 16 vCPUs (Intel Xeon)."]}}